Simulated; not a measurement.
{"formula": "Ag3MnSc3S8", "space_group": "R-3m", "property": "surface energy and band edges", "of": {"face": "(0 1 -1 2)", "terminations": ["AgMnScS3 (out of AgMnScS4), with S at 2.39 Å beneath it as cut", "S (out of AgMnScS4), with S at 2.34 Å beneath it as cut"]}, "method": {"name": "r²SCAN on a slab, with HSE06 for the band edges that are marked so", "program": "dft", "known_error": "Magnets with a gap are untested, and on ten faces of other crystals ionisation energies were on average 0.8 eV too low in r²SCAN and 0.4 eV off in HSE06, and up to 1.7 and 1.1 too low."}, "notes": ["The slab was started in the crystal's magnetic order, and no other was tried at the face.", "The moments are sizes, for each element's outermost atoms, however deep those lie. Each is within a sphere whose radius is about 0.4 of its atom's shortest bond, so a change in that bond at the face changes the value by that alone.", "The cut shares one plane's atoms unevenly between the two sides, and a face that ends in a whole plane can have very different values.", "The cut breaks 8.8 Ag–S (2.76 to 2.78 Å), 5.3 Sc–S (2.56 to 2.60 Å) and 3.5 Mn–S (2.40 Å) bonds per nm², for the two new faces together.", "The slab's two sides differ, so its energy and stress are their means, and any pair of numbers is in the order of the terminations.", "The slab's atoms weren't shaken in DFT, so any distortion that orders the orbitals at the face may have been missed. In our tests with a U on six faces whose ions have a choice of orbitals, shaking lowered two surface energies, by 12 and 23%.", "The slab is bare and stoichiometric. A learned potential (PET-OMat) chose its cut and starting positions, from which r²SCAN relaxed it, with its middle held. A reconstruction may have been missed.", "The remaining notes are on the crystal's structure and ground state.", "r²SCAN can choose the wrong magnetic order, or give one to a crystal that really has none."], "caution": "Some of these results are doubtful; see the notes after them.", "structure": {"cell": {"a": 7.359, "c": 19.335}, "sites": [["Ag", "9d", 0.5, 0, 0.5], ["Mn", "3a", 0, 0, 0], ["Sc", "9e", 0.5, 0, 0], ["S", "6c", 0, 0, 0.2596], ["S", "18h", 0.1547, 0.8453, 0.071]], "relaxed_in": "r²SCAN", "starting_structure": "a calculated one from the Alexandria database", "slab": {"atoms": 90, "thickness_A": 16.0, "surface_cell": {"a": 7.36, "b": 15.44, "gamma": 90.0}}}, "values": {"mean_surface_energy_J_per_m2": null, "ionisation_energy_eV": [5.45, 5.79], "electron_affinity_eV": [5.09, 5.43], "ionisation_energy_hse06_eV": [5.83, 6.17], "electron_affinity_hse06_eV": [5.09, 5.43], "mean_tensile_surface_stress_averaged_over_directions_N_per_m": -0.4, "outer_atoms_move_out_from_slab_middle_A": [{"S": {"least": 0.03, "greatest": 0.51}, "Mn": -0.15, "Sc": -0.06, "Ag": -0.45}, {"S": -0.98}], "moment_within_spheres_of_topmost_atoms_μB": [{"Mn": 4.09}, {"Mn": 3.14}], "their_moment_within_spheres_in_the_crystal_μB": [{"Mn": 3.16}, {"Mn": 3.16}]}, "ground_state": {"method": "r²SCAN", "program": "dft", "energy_above_hull_meV_per_atom": 54, "magnetic_order": "antiferromagnetic"}, "notes_on_the_results": {"notes": ["Relaxed in a learned potential, the crystal would itself distort in this face's cell. That may have lowered the surface energy by up to 0.08 J/m², so it isn't given as a value. The slab's free planes may have distorted too, so its other values are less sure.", "Relaxing forms new S–S bonds of 2.07 Å.", "It moves Ag atoms by up to 2.2 Å, so the values are of a face that has rearranged, and may no longer end as it was cut.", "Another cut of this face, which the learned potential puts about as low or lower, wasn't calculated to the end or failed a check.", "The remaining notes are on the crystal's structure and ground state.", "Without a U, the gap in r²SCAN of a compound with moments on an open d shell can be several times too narrow."]}, "run_times": {"this_property": ["The learned potential PET-OMat, first guess at the structure, which DFT may not use (30 atoms): 9 s on 4 vCPUs (AMD EPYC).", "The learned potential PET-OMat, screening and relaxations of candidate slabs, 5 runs: from 11 s (at most 96 atoms) to 10 min (at most 96 atoms, 7 faces) on 16 vCPUs (AMD EPYC), summing to 29 min.", "r²SCAN single point, 6 runs (spin-polarised, cell with vacuum): from 7.3 min (150 atoms, 15 k-points) to 52 min (240 atoms, 15 k-points) on 32 vCPUs, summing to 3.1 h.", "r²SCAN single point, 17 runs (spin-polarised): from 53 s (30 atoms, 56 k-points) to 15 min (90 atoms, 32 k-points, cell with vacuum) on 16 vCPUs, summing to 74 min.", "r²SCAN relaxation in a fixed cell, 3 runs (spin-polarised, cell with vacuum): from 8.1 min (150 atoms, 6 k-points, 5 steps) to 38 min (240 atoms, 6 k-points, 8 steps) on 32 vCPUs (Intel Xeon), summing to 57 min.", "r²SCAN relaxation in a fixed cell, 7 runs (spin-polarised, cell with vacuum): from 63 s (60 atoms, 6 k-points, 5 steps) to 9.1 min (90 atoms, 6 k-points, 9 steps) on 16 vCPUs, summing to 31 min.", "r²SCAN single point with band energies (240 atoms, 15 k-points, bands at 10 k-points, spin-polarised, cell with vacuum): 58 min on 32 vCPUs (Intel Xeon).", "r²SCAN single point with band energies, 4 runs (spin-polarised): from 18 s (30 atoms, 32 k-points, bands at 1 k-point) to 20 min (120 atoms, 12 k-points, bands at 17 k-points, cell with vacuum) on 16 vCPUs, summing to 40 min.", "r²SCAN single point with band energies (30 atoms, 16 k-points, bands at 1 k-point, spin-polarised): 40 s on 4 vCPUs (Intel Xeon).", "HSE06 single point with band energies, 2 runs (30 atoms, 16 k-points, bands at 2 k-points, spin-polarised): 45 s to 1.8 min each on 32 vCPUs.", "PBEsol+U single point, 6 runs (30 atoms, 4 k-points, spin-polarised): 12 to 20 s each on 4 vCPUs (AMD EPYC), summing to 1.7 min.", "PBEsol+U search for the lowest filling of the orbitals (30 atoms, 4 k-points, spin-polarised, light settings): 28 s on 4 vCPUs (AMD EPYC).", "HSE06 single point, 3 runs (60 atoms, 6 k-points, spin-polarised, cell with vacuum): 21 to 28 min each on 16 vCPUs (Intel Xeon), summing to 73 min.", "Together these used 228 vCPU-hours.", "These runs were for 5 cuts of its faces together."]}}